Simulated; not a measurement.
{"formula": "CaIrO3", "space_group": "Cmcm", "property": "relaxed structure and ground state", "method": {"name": "B3LYP", "program": "dft", "in_general": "The crystal is relaxed with density functional theory in a plane-wave PAW code, using B3LYP, a hybrid functional that was fitted to molecules, with a fifth of exact exchange, with spin. DFT starts from a learned potential's guess (PET-MAD or PET-OMat) where that lies near the starting structure, and from the starting structure too where the guess goes far. A few collinear magnetic orders are tried wherever a moment survives, and the relaxation keeps the starting symmetry unless such an order lowers it. All this is at 0 K, for perfectly ordered crystals, without zero-point energy, spin–orbit coupling, a Hubbard U or long-range dispersion forces. Here r²SCAN relaxes each crystal first and searches its magnetic orders. B3LYP then relaxes it again on a coarser k-mesh, and its energy is corrected to the usual mesh by the change that r²SCAN shows between the two. In HSE06, where we tested it, that leaves an error of about 2 meV per atom in an insulator, and up to 20 in a metal. Where both functionals give a crystal no moments and a gap of over 0.15 eV, and r²SCAN shows that the coarser mesh displaces its structure, that is corrected in the same way."}, "caution": "Some of these results are doubtful; see the notes after them.", "values": {"volume_Å3_per_atom": 11.63, "density_g_per_cm3": 8.0, "formation_energy_eV_per_atom": -1.903, "band_gap_eV": 1.57, "least_direct_gap_eV": 1.76, "magnetic_order": "antiferromagnetic", "net_spin_moment_μB_per_formula_unit": 0.0, "largest_atomic_spin_moment_μB": 0.47}, "structure": {"cell": {"a": 3.196, "b": 9.974, "c": 7.299}, "sites": [["Ca", "4c", 0, 0.2498, 0.25], ["Ir", "4a", 0, 0, 0], ["O", "4c", 0, 0.9215, 0.25], ["O", "8f", 0, 0.3756, 0.5491]], "relaxed_in": "B3LYP", "starting_structure": "a measured one from the Crystallography Open Database", "before_relaxation": {"space_group": "Cmcm", "cell": {"a": 3.136, "b": 9.884, "c": 7.299}, "sites": [["Ca", "4c", 0, 0.2504, 0.25], ["Ir", "4a", 0, 0, 0], ["O", "4c", 0, 0.925, 0.25], ["O", "8f", 0, 0.3728, 0.5504]]}}, "measured": ["Measured at 293 K: a = 3.136 Å, b = 9.884 Å and c = 7.299 Å (Martin et al., American Mineralogist, 2007; COD 9010357). The relaxed volume is 2.8% larger. In the measured cell, the relaxed fractional coordinates put every atom within 0.04 Å of its measured place."], "notes_on_the_results": {"notes": ["Relaxed CaIrO₃: space group Cmcm, 10 atoms in the primitive cell, 11.63 Å³ per atom, 8.00 g/cm³", "Neighbours: Ca has 8 O (2 at 2.34, 4 at 2.50 and 2 at 2.52 Å) [1 more O at 3.27 Å]. Ir has 6 O (2 at 1.99 and 4 at 2.05 Å) [IrO₆ octahedron, angles 78 to 102°]. O1 has 2 Ir at 1.99 Å (134° apart) and 2 Ca at 2.34 Å. O2 has 2 Ir at 2.05 Å (102° apart) and 3 Ca (2 at 2.50 and 1 at 2.52 Å). The shortest Ca–Ir distance is 3.09 Å, Ca–Ca 3.20 Å and Ir–Ir 3.20 Å.", "Formation energy: −1.903 eV per atom, from fcc Ca (space group Fm-3m), fcc Ir (space group Fm-3m) and O₂ molecules.", "Magnetism: undecided, since B3LYP can't rank its best parallel and opposed orders. The results here are for the one that is antiferromagnetic, with no net moment. Spins are opposed in all of the Ir–Ir pairs at 3.20 Å and in all at 3.65 Å. The spins form alternating (112) layers, 2.3 Å apart. The moments within atomic spheres, whose radii are about 0.4 of each atom's shortest bond and so grow with it, are Ir ±0.47 μB. r²SCAN's lowest order has no gap, so the orders were also searched in r²SCAN with a U, and its best with opposed spins was then relaxed in B3LYP, as were parallel spins. In B3LYP it lies 61 meV per Ir below them, give or take 100 on these k-meshes, which is too little to rank them. The order that can't be ranked against this one has a net moment. Only one of the two has a gap, so they may differ in the state of their orbitals and not just in the coupling of their spins. So that difference isn't given as the energy between orders. In r²SCAN itself, the best order with opposed spins lies 2.2 meV per Ir below parallel spins.", "B3LYP began from r²SCAN's result, and ran on a coarser k-mesh. r²SCAN makes this crystal a metal, unlike B3LYP, so it can't correct the energy for that mesh, which may leave it off by a few meV per atom.", "r²SCAN had relaxed the crystal to 11.30 Å³ per atom.", "The first relaxation, in r²SCAN, ended with no gap, so B3LYP was also started from the starting structure. That start ended within 4 meV per atom of the first, which is too near to rank them on these k-meshes. The first one's result is given.", "Band gap (B3LYP): 1.57 eV, indirect. The least direct gap is 1.76 eV. That is in the zone of the magnetic cell, which is twice as large as the crystal's primitive cell and folds its bands. On this structure r²SCAN has no gap."]}, "run_times": {"this_calculation": ["r²SCAN single point, 32 runs: from 5 s (10 atoms, 162 k-points, light settings) to 6.2 min (20 atoms, 432 k-points, spin-polarised) on 4 vCPUs, summing to 19 min.", "r²SCAN single point, 17 runs (spin-polarised): from 8 s (10 atoms, 800 k-points) to 76 s (20 atoms, 432 k-points) on 16 vCPUs, summing to 6.0 min.", "r²SCAN relaxation, 4 runs (spin-polarised): from 28 s (10 atoms, 400 k-points, 6 steps) to 83 s (20 atoms, 192 k-points, 5 steps) on 4 vCPUs, summing to 3.3 min.", "r²SCAN relaxation (20 atoms, 180 k-points, spin-polarised, 11 steps): 40 s on 16 vCPUs (AMD EPYC).", "r²SCAN relaxation (20 atoms, 432 k-points, spin-polarised, 4 steps): 4 s on one H100 GPU.", "r²SCAN+U single point, 34 runs: from 6 s (10 atoms, 162 k-points, light settings) to 32 s (20 atoms, 80 k-points, spin-polarised, light settings) on 4 vCPUs, summing to 6.2 min.", "r²SCAN+U single point, 10 runs (spin-polarised): from 6 s (20 atoms, 72 k-points, light settings) to 20 s (20 atoms, 96 k-points, light settings) on 16 vCPUs (AMD EPYC), summing to 1.9 min.", "r²SCAN+U search for the lowest filling of the orbitals, 4 runs (spin-polarised, light settings): from 9 s (20 atoms, 12 k-points) to 55 s (10 atoms, 24 k-points) on 4 vCPUs (AMD EPYC), summing to 2.0 min.", "r²SCAN+U single point (20 atoms, 80 k-points, spin-polarised, light settings): 14 s on 4 vCPUs (AMD EPYC).", "B3LYP single point, 6 runs (20 atoms, 96 k-points, spin-polarised): 3.5 to 12 min each on 32 vCPUs, summing to 47 min.", "B3LYP single point, 4 runs (10 atoms, 192 k-points, spin-polarised): 2.8 to 6.4 min each on 16 vCPUs (AMD EPYC), summing to 16 min.", "PBEsol+U single point, 5 runs (20 atoms, 15 k-points, spin-polarised): 7 to 39 s each on 4 vCPUs (AMD EPYC), summing to 82 s.", "PBEsol+U search for the lowest filling of the orbitals, 6 runs (spin-polarised, light settings): from 15 s (10 atoms, 24 k-points) to 3.1 min (20 atoms, 15 k-points) on 4 vCPUs (AMD EPYC), summing to 7.3 min.", "PBEsol+U single point, 19 runs (spin-polarised): from 3 s (10 atoms, 24 k-points) to 30 s (20 atoms, 15 k-points) on 4 vCPUs, summing to 3.1 min.", "B3LYP single point, 2 runs (20 atoms, 96 k-points, spin-polarised): 97 s to 2.0 min each on 32 vCPUs.", "B3LYP single point (20 atoms, 72 k-points, spin-polarised): 43 s on 16 vCPUs (AMD EPYC).", "B3LYP relaxation, 2 runs (20 atoms, 96 k-points, spin-polarised): 2.7 min (5 steps) and 3.9 min (6 steps) on 32 vCPUs (AMD EPYC).", "B3LYP relaxation, 2 runs (20 atoms, 96 k-points, spin-polarised, 7 steps): 31 to 65 min each on 32 vCPUs (AMD EPYC).", "B3LYP relaxation, 2 runs (10 atoms, 192 k-points, spin-polarised, 6 steps): 9.9 to 15 min each on 16 vCPUs.", "r²SCAN single point with band energies, 3 runs (20 atoms, 400 k-points, spin-polarised): from 26 s (bands at 61 k-points) to 65 s (bands at 309 k-points) on 16 vCPUs, summing to 2.2 min.", "B3LYP single point with band energies (20 atoms, 72 k-points, bands at 6 k-points, spin-polarised): 3.4 min on 16 vCPUs (Intel Xeon).", "Together these used 100 vCPU-hours and 4 s of an H100."]}}